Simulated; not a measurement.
{"formula": "CrAsO4", "space_group": "Imma", "property": "relaxed structure and formation energy", "method": {"name": "r²SCAN+U (U = 1 eV on Cr)", "program": "dft", "known_error": "On oxides and halides with a U in our tests, it missed measured formation enthalpies by 0.03 eV per atom and volumes by 1% on average. Its competing phases and elements may have used any of our builds. Put on one zero, their energies agreed within 0.13 meV per atom in nine of ten, but about one magnetic run in fifty ended in another state."}, "notes": ["A learned potential took the relaxation's first steps, and DFT finished it. No distortion of lower symmetry was looked for, except any that an order of spins or orbitals brings, so the crystal may be unstable against one.", "The hull is built from a list of measured and predicted phases of these elements, in the same method. Most of those were relaxed by a learned potential and then loosely by DFT, which in a few left the potential's cell as it was.", "The energies of the metals with a U, and of O₂, F₂ and Cl₂, each have a shift that is fitted to measured formation enthalpies.", "A label such as Cr1 counts that element's sites, in the structure's order.", "The formation energy is relative to Cr's fitted energy, black As (not its usual form) and O₂'s fitted energy.", "A real form can lie above another if it is made at high pressure or temperature. DFT can also misrank two forms, as r²SCAN puts rutile above anatase, and hcp Co above bcc.", "In our tests on oxides, the gap in r²SCAN with a U missed measured ones by 0.5 eV on average, and was about as often too wide as too narrow.", "r²SCAN+U can choose the wrong magnetic order, or give one to a crystal that really has none."], "caution": "Some of these results are doubtful; see the notes after them.", "structure": {"cell": {"a": 10.622, "b": 13.338, "c": 6.499}, "sites": [["Cr", "4a", 0, 0, 0], ["Cr", "8g", 0.25, 0.1357, 0.25], ["As", "4e", 0, 0.25, 0.061], ["As", "8g", 0.25, 0.5742, 0.25], ["O", "8h", 0, 0.144, 0.9248], ["O", "8i", 0.1287, 0.25, 0.2199], ["O", "16j", 0.1357, 0.0184, 0.2078], ["O", "16j", 0.2146, 0.1414, 0.5452]], "relaxed_in": "r²SCAN+U (U = 1 eV on Cr)", "before_relaxation": {"source": "a calculated one from the Materials Project", "space_group": "Imma", "cell": {"a": 10.591, "b": 13.367, "c": 6.503}, "sites": [["Cr", "4a", 0, 0, 0], ["Cr", "8g", 0.25, 0.1355, 0.25], ["As", "4e", 0, 0.25, 0.0586], ["As", "8g", 0.25, 0.5741, 0.25], ["O", "8h", 0, 0.1433, 0.9223], ["O", "8i", 0.1294, 0.25, 0.2186], ["O", "16j", 0.1351, 0.0188, 0.2076], ["O", "16j", 0.2136, 0.1415, 0.5443]]}}, "values": {"formation_energy_eV_per_atom": -1.819, "energy_above_hull_meV_per_atom": 17, "band_gap_eV": 2.92, "gap_is_direct": false, "least_direct_gap_eV": 2.94, "density_g_per_cm3": 4.13, "volume_Å3_per_atom": 12.79, "magnetic_order": "ferrimagnetic", "kind_of_order_is_decided_in_this_method": false, "net_moment_μB_per_formula_unit": 1.0, "dimensions_of_bonding": 3, "is_polar": false, "nearest_neighbours_Å": {"As–O": 1.65, "Cr–O": 1.96}, "neighbours": {"Cr1 and Cr2": "6 O at 1.96 to 2.01 Å [CrO₆ octahedron, angles 77 to 101°]", "As1 and As2": "4 O at 1.65 to 1.75 Å [AsO₄ tetrahedron, angles 90 to 116°]", "O1 and O4": "1 As at 1.65 to 1.67 Å and 1 Cr at 1.96 to 1.98 Å (As–O–Cr 134 to 137°)", "O2 and O3": "1 As at 1.71 to 1.75 Å and 2 Cr at 1.99 to 2.01 Å"}, "shortest_distances_of_other_pairs_Å": {"Cr–Cr": 3.05}, "lowest_mixture_of_other_formulas": [{"formula": "Cr2AsO6", "space_group": "P2_1", "share_of_atoms": 0.75, "formation_energy_eV_per_atom": -1.924, "structure_is_from": "our own calculations"}, {"formula": "AsO2", "space_group": "Pnma", "share_of_atoms": 0.25, "formation_energy_eV_per_atom": -1.337, "structure_is_from": "the Materials Project"}], "energy_above_that_mixture_meV_per_atom": -42}, "measured": ["Measured on CrAsO4 (phase not stated): formation enthalpy -1.8347 eV/atom (298.15 K).", "Measured on CrAsO4 (phase not stated): formation enthalpy -1062.1 kJ/mol (298.15 K).", "Measured on CrAsO4 (phase not stated): formation enthalpy -1062.1 kJ/mol, or -1.8347 eV/atom (298.15 K)."], "notes_on_the_results": {"notes": ["Through its 6 O, Cr1 shares corners with 4 Cr (Cr–O–Cr 129°) and 6 As. Through its 6 O, Cr2 shares edges with 1 Cr and 1 As, and corners with 2 Cr (Cr–O–Cr 129°) and 4 As. Through its 4 O, As1 shares corners with 6 Cr. Through its 4 O, As2 shares an edge with 1 Cr, and corners with 4 Cr.", "The crystal lies 17 meV per atom above another structure of this formula, one from our own calculations in space group Pbcn. That structure has a formation energy of −1.836 eV per atom and 9.6 Å³ per atom, and is listed with 24 atoms in its primitive cell. On its own mesh of k-points, that structure's gap is 2.9 eV in r²SCAN+U (a full calculation may find another magnetic order, and a gap that differs by about 1 eV).", "The relaxed crystal is itself among the listed phases, one from the Materials Project, and the Materials Project or the COD lists a sample in its space group.", "The magnetic order is undecided, since the lowest states are too close to rank with confidence.", "The gap depends on the order: in r²SCAN+U and on the same k-points, another state, with opposed spins and no net moment, has a gap that is 0.16 eV narrower.", "Occupations of the d shells' natural orbitals, out of 1 for each spin, with U = 1 eV on Cr: Cr1, majority 0.98 × 2, 0.97, 0.29, 0.28 and minority 0.23 × 2, 0.09, 0.08, 0.06; Cr2, majority 0.98 × 2, 0.97, 0.29, 0.28 and minority 0.23, 0.22, 0.10, 0.09, 0.05.", "The band gap is indirect, from a point near k = (0.5, 0, 0.33) to a point near k = (0, 0, 0.52). Both edges of the gap belong to the majority spin. The least direct gap within one spin lies at a point near k = (0.72, 0, 0.34). Here k is in the reciprocal axes of the conventional cell."]}, "run_times": {"relaxation_and_ground_state": ["The learned potential PET-OMat, first guess at the structure, which DFT may not use (36 atoms): 9 s on 4 vCPUs (AMD EPYC).", "r²SCAN+U single point, 2 runs (36 atoms, 24 k-points): 21 s (spin-polarised) and 22 s (light settings) on 4 vCPUs (AMD EPYC).", "r²SCAN+U single point, 22 runs (spin-polarised): from 11 s (36 atoms, 24 k-points, light settings) to 78 s (72 atoms, 48 k-points) on 16 vCPUs (AMD EPYC), summing to 8.2 min.", "r²SCAN+U single point (36 atoms, 96 k-points, spin-polarised): 4 s on one H100 GPU.", "r²SCAN+U relaxation (36 atoms, 24 k-points, spin-polarised, 6 steps): 67 s on 4 vCPUs (Intel Xeon 6975P-C).", "r²SCAN+U relaxation, 2 runs (spin-polarised): 29 s (36 atoms, 24 k-points, 5 steps) and 54 s (72 atoms, 12 k-points, 6 steps) on 16 vCPUs (AMD EPYC).", "r²SCAN+U single point with band energies, 2 runs (36 atoms, 96 k-points, spin-polarised): 6 s (bands at 20 k-points) and 7 s (bands at 61 k-points) on one H100 GPU.", "r²SCAN+U single point with band energies (36 atoms, 96 k-points, bands at 11 k-points, spin-polarised): 68 s on 16 vCPUs (AMD EPYC).", "Together these used 3.0 vCPU-hours and 17 s of an H100."]}}